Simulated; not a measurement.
{"material": "amorphous Si₉₀Ge₁₀ oxide", "nominal_atomic_percent": {"Ge": 3.33, "O": 66.67, "Si": 30.0}, "how_its_cells_were_made": "The learned potential PET-MAD-S 1.6 cooled 6 melts of about 100 atoms (starting temperature 4200 to 4500 K) at 93 to 99 K/ps, with its pressure corrected to DFT's, to 45% of their starting temperature, and then to 300 K in a few ps. VASP, in r²SCAN+rVV10 without spin, then relaxed each glass's atoms and volume at 0 K. Springs kept the hot anions from pairing. So fast a quench leaves more disorder than a real glass has, and the composition may really crystallise or unmix.", "cell": "Number 6 of 6. One cell's values scatter about the glass's.", "atoms_in_the_cell": {"Ge": 3, "O": 66, "Si": 30}, "structure": {"method": "A learned potential's quench, last relaxed in r²SCAN+rVV10 by our DFT code.", "cubic_cell_side_angstrom": 11.43, "positions_angstrom": {"Ge": [[3.98, 5.56, 2.24], [10.56, 5.17, 3.23], [6.81, 7.78, 7.04]], "O": [[8.28, 4.15, 2.11], [6.55, 9.45, 6.41], [3.62, 7.14, 9.8], [5.51, 0.56, 3.22], [10.39, 6.27, 9.12], [9.74, 5.75, 4.64], [9.87, 7.35, 6.61], [1.2, 1.31, 3.22], [9.37, 9.11, 1.52], [9.18, 9.38, 10.31], [8.35, 0.13, 5.63], [5.05, 9.47, 2.77], [6.94, 10.65, 9.86], [4.7, 6.87, 3.15], [7.47, 6.98, 5.61], [5.21, 5.02, 1.14], [4.46, 2.31, 7.75], [10.35, 11.28, 0.25], [10.65, 1.38, 4.87], [8.38, 1.88, 3.64], [4.4, 0.39, 10.36], [2.72, 9.0, 0.07], [10.72, 3.42, 3.25], [0.75, 5.6, 2.79], [3.06, 1.06, 1.19], [9.23, 0.43, 9.33], [7.56, 10.35, 2.91], [9.66, 4.85, 11.2], [4.91, 9.32, 10.17], [0.11, 9.07, 11.36], [1.33, 3.24, 4.84], [0.36, 1.52, 9.76], [9.64, 2.23, 11.1], [6.1, 3.12, 3.27], [5.94, 10.86, 0.8], [6.55, 0.52, 7.49], [3.28, 4.56, 3.45], [6.81, 3.26, 7.53], [9.74, 6.14, 2.01], [9.11, 8.35, 4.08], [4.98, 7.73, 0.73], [1.35, 10.61, 1.69], [5.88, 1.87, 5.5], [4.99, 2.5, 0.18], [0.49, 4.15, 9.95], [5.83, 5.95, 9.97], [2.71, 5.96, 1.13], [7.09, 7.88, 2.44], [7.16, 1.78, 10.11], [7.96, 7.4, 8.34], [1.23, 7.97, 1.96], [8.86, 2.78, 6.04], [3.44, 4.05, 6.05], [3.7, 2.18, 4.17], [8.49, 10.08, 7.8], [2.67, 2.52, 10.47], [9.14, 2.96, 8.66], [1.98, 3.1, 8.09], [7.55, 6.25, 0.53], [7.29, 1.9, 1.29], [5.3, 7.09, 7.63], [8.77, 5.11, 7.36], [7.03, 4.01, 11.11], [3.95, 4.9, 8.43], [0.56, 1.69, 0.86], [0.39, 6.24, 0.06]], "Si": [[8.75, 1.9, 9.79], [7.56, 2.79, 2.61], [4.01, 8.24, 10.93], [8.76, 5.3, 1.04], [8.44, 10.45, 9.36], [8.32, 8.9, 2.75], [6.04, 10.72, 2.42], [10.94, 1.26, 11.16], [5.56, 10.7, 10.66], [5.28, 1.93, 4.02], [10.96, 5.39, 10.41], [1.56, 0.79, 1.76], [1.38, 9.2, 0.92], [9.31, 6.54, 7.93], [1.19, 6.42, 1.46], [7.46, 10.78, 6.76], [0.24, 2.34, 4.03], [5.47, 7.99, 2.28], [10.08, 9.69, 0.19], [9.06, 7.13, 5.19], [3.73, 1.59, 11.24], [3.45, 3.59, 7.6], [2.91, 3.52, 4.62], [6.57, 2.51, 11.41], [5.91, 1.97, 7.1], [1.35, 2.82, 9.57], [8.39, 3.56, 7.37], [4.67, 6.27, 8.89], [6.27, 5.42, 11.41], [9.04, 1.5, 5.07]]}}, "density": {"method": "The volume that VASP's r²SCAN+rVV10 gave after the learned potential's quench.", "known_error": "It was 4% from the measured density (root mean square) in 45 oxide glasses and dense films.", "g_per_cm3": 2.35}, "thermal_conductivity": {"method": "Calculated by the harmonic theory of Allen and Feldman, in r²SCAN+rVV10 without spin, by our plane-wave PAW DFT code. That relaxed the cell's atoms again at its volume, to 0.003 eV/Å, and found its force constants by perturbation theory, at 500 eV and Γ. They were interpolated to 4×4×4 wavevectors, with the long-ranged forces of the Born charges. A mode's diffusivity sums its couplings to the others by the heat flux, and we gave that sum's delta function a Gaussian's standard deviation of 1.5 meV, which is four spacings of the lower half of the modes. The modes have Bose–Einstein statistics, and the structure is frozen at every temperature. Anharmonicity, the long free paths of sound waves, any electrons' heat and a film's interfaces are left out.", "known_error": "It usually reads low, and it failed its check on films. For about 55 bulk oxide glasses at room temperature, it gave a median 0.8 of the measured value, and 0.65 to 1.1 for eight in ten. About a quarter of those were measured as diffusivities, which we multiplied by our own heat capacities. For 19 oxide and nitride films the median was 0.8 too, but that range was 0.5 to 1.6, and it predicted the changes between one laboratory's films no better than assuming none. In–Zn and In–Ga–Zn oxides read 0.45 to 0.75, and no oxide of Hf or Zr could be checked. Other temperatures are nearly unchecked, and the cold values can be much lower still, as Si₃N₄'s was at 100 K.", "at_300_k_w_per_m_k": 0.876, "along_x_y_and_z_at_300_k_w_per_m_k": [0.928, 0.827, 0.874], "by_temperature_w_per_m_k": {"100 K": 0.436, "150 K": 0.606, "200 K": 0.725, "250 K": 0.811, "300 K": 0.876, "400 K": 0.967, "500 K": 1.02, "600 K": 1.06}}, "dielectric_response": {"method": "Perturbation theory in r²SCAN+rVV10 by our DFT code, on a shifted 2×2×2 mesh, with the ions' part from the harmonic modes at Γ. One soft mode can dominate that part in a cell.", "known_error": "These weren't themselves checked against measurements. In 356 oxide cells both constants were a median 2% above those of a method in VASP, whose static constant erred by about 25% against measured oxides. That one was 1.6 to 1.8 times too high for five of nine films with much La or Zr, and only 0.4 to 0.6 of the four highest measured constants, those of Nb₂O₅, SrTa₂O₆, LaLuO₃ and a bismuth borate.", "electronic_dielectric_constant": 2.18, "static_dielectric_constant": 4.02, "mean_born_charges_e": {"Ge": 3.21, "O": -1.62, "Si": 3.23}}, "run_times": ["r²SCAN+rVV10 relaxation, perturbation theory with a field and Allen–Feldman sums in our DFT code (99 atoms): 798 s on 16 vCPUs (AMD EPYC)."]}